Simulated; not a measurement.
{"formula": "C16H12B2Mn2O6", "space_group": "P2_1/c", "property": "magnetic ground state among collinear orders", "method": {"name": "r²SCAN+rVV10", "program": "dft", "known_error": "On insulators without a U in our tests, it told rightly whether a magnet has a net moment or is an antiferromagnet in 124 of 135, missed measured ordered moments by 0.4 μB on average, and gave an order to 9 of 22 that really have none. Its competing phases and elements may have used any of our builds. Put on one zero, their energies agreed within 0.13 meV per atom in nine of ten, but about one magnetic run in fifty ended in another state."}, "notes": ["In a crystal of molecules, the gap in r²SCAN+rVV10 was typically 35 to 45% narrower than by G₀W₀ in our tests."], "values": {"magnetic_order": "none", "kind_of_order_is_decided_in_this_method": true, "net_moment_μB_per_formula_unit": 0.0}, "structure": {"cell": {"a": 6.522, "b": 10.887, "c": 11.475, "beta": 98.07}, "sites": [["Mn", "4e", 0.2273, 0.2128, 0.0642], ["H", "4e", 0.0683, 0.198, 0.3328], ["H", "4e", 0.1026, 0.6916, 0.8146], ["H", "4e", 0.2057, 0.7158, 0.5339], ["H", "4e", 0.2379, 0.0549, 0.6868], ["H", "4e", 0.4189, 0.5761, 0.9956], ["H", "4e", 0.4112, 0.0289, 0.3486], ["B", "4e", 0.401, 0.0357, 0.4512], ["C", "4e", -0.021, 0.176, 0.6114], ["C", "4e", 0.0671, 0.1783, 0.4249], ["C", "4e", 0.0773, 0.7238, 1.0048], ["C", "4e", 0.1346, 0.0758, 0.1215], ["C", "4e", 0.1581, 0.1029, 0.6113], ["C", "4e", 0.2165, 0.103, 0.4955], ["C", "4e", 0.3495, 0.1312, 0.9595], ["C", "4e", 0.4548, 0.2118, 0.1687], ["O", "4e", 0.0699, 0.5124, 0.6587], ["O", "4e", 0.3962, 0.7117, 0.2637], ["O", "4e", 0.4283, 0.0795, 0.8899]], "relaxed_in": "r²SCAN+rVV10", "starting_structure": "a measured one from the Crystallography Open Database"}, "ground_state": {"method": "r²SCAN+rVV10", "program": "dft", "energy_above_hull_meV_per_atom": 437}, "notes_on_the_results": {"notes": ["Its volume ends 9% smaller and its cell's c ends 6% shorter than in the measured structure from which it began. The calculation leaves out thermal and zero-point expansion.", "No lower state came from starting with parallel or opposed spins."]}}